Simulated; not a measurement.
{"formula": "(NH4)6Sb4(SO4)3F12", "space_group": "P3", "property": "the electronic and static permittivities, Born charges and optical vibrations at Γ", "method": {"name": "the dielectric response, starting from the crystal as relaxed in r²SCAN", "program": "our DFT code", "run_in": "r²SCAN", "as_run": ["Our DFT code calculated the response to a field and the vibrations at Γ by perturbation theory in r²SCAN, for the relaxed crystal."], "by_quantity": ["birefringence: r²SCAN, of the electrons alone, at long wavelengths; in size", "refractive index: r²SCAN, of the electrons alone, at long wavelengths"], "in_general": "Perturbation theory gives the electronic permittivity and, except in most magnets, the Born charges. Where it can't take the ground state's functional, another stands in. Harmonic vibrations give the ions' part. Against measurements, r²SCAN's electronic permittivity was typically 5% off (HSE06's 2%), at worst 31% high or 66% low, and the top frequency 3%. Across 120 crystals, r²SCAN's static permittivity was typically 4% off below 20, and 21% above. Our DFT code gives the electrons' response and force constants. A repeat uses VASP. Our own scripts take slopes where runs give only forces or Berry phases, impose symmetry and sum rules, find the modes, and apply Gonze and Lee's formulas."}, "notes": ["Our DFT code calculated the response to a field and the vibrations at Γ by perturbation theory in r²SCAN, for the relaxed crystal."], "structure": {"cell": {"a": 17.014, "c": 7.508}, "sites": [["N", "3d", 0.0283, 0.276, 0], ["N", "3d", 0.0594, 0.483, 0.6884], ["N", "3d", 0.1274, 0.7417, 0.4711], ["N", "3d", 0.2656, 0.2337, 0.7931], ["N", "3d", 0.3886, 0.1179, 0.358], ["N", "3d", 0.4559, 0.3943, 0.1554], ["H", "3d", 0.0056, 0.5628, 0.1689], ["H", "3d", 0.0389, 0.2484, 0.1123], ["H", "3d", 0.0273, 0.7936, 0.7677], ["H", "3d", 0.0568, 0.262, 0.8923], ["H", "3d", 0.0521, 0.4787, 0.5514], ["H", "3d", 0.0828, 0.674, 0.4861], ["H", "3d", 0.0727, 0.5452, 0.7348], ["H", "3d", 0.0585, 0.3452, 0.0172], ["H", "3d", 0.1111, 0.4718, 0.7231], ["H", "3d", 0.0907, 0.7744, 0.4523], ["H", "3d", 0.1675, 0.7528, 0.3622], ["H", "3d", 0.1676, 0.7666, 0.5822], ["H", "3d", 0.2589, 0.1737, 0.7485], ["H", "3d", 0.2778, 0.2401, 0.9284], ["H", "3d", 0.2882, 0.0397, 0.9782], ["H", "3d", 0.3185, 0.286, 0.7251], ["H", "3d", 0.3319, 0.1164, 0.3075], ["H", "3d", 0.3908, 0.0609, 0.3208], ["H", "3d", 0.3992, 0.3319, 0.1755], ["H", "3d", 0.3868, 0.1204, 0.4941], ["H", "3d", 0.4461, 0.1737, 0.3131], ["H", "3d", 0.4334, 0.0001, 0.7421], ["H", "3d", 0.5045, 0.4063, 0.2495], ["H", "3d", 0.4815, 0.3985, 0.03], ["Sb", "1a", 0, 0, 0.009], ["Sb", "1b", "1/3", "2/3", 0.4701], ["Sb", "1c", "2/3", "1/3", 0.3922], ["Sb", "3d", 0.018, 0.1523, 0.5154], ["Sb", "3d", 0.2187, 0.7199, 0.9659], ["Sb", "3d", 0.5025, 0.2001, 0.8767], ["S", "3d", 0.1256, 0.5105, 0.2321], ["S", "3d", 0.1957, 0.1727, 0.2453], ["S", "3d", 0.4963, 0.3631, 0.6098], ["O", "3d", 0.0162, 0.8211, 0.4295], ["O", "3d", 0.0388, 0.8803, 0.1289], ["O", "3d", 0.0397, 0.4487, 0.3215], ["O", "3d", 0.1274, 0.4761, 0.0495], ["O", "3d", 0.133, 0.6015, 0.2153], ["O", "3d", 0.2012, 0.0877, 0.2569], ["O", "3d", 0.2037, 0.5181, 0.3337], ["O", "3d", 0.2817, 0.2466, 0.177], ["O", "3d", 0.4152, 0.369, 0.5671], ["O", "3d", 0.4723, 0.2658, 0.6166], ["O", "3d", 0.532, 0.4045, 0.7885], ["O", "3d", 0.5678, 0.4107, 0.473], ["F", "3d", 0.0568, 0.2629, 0.3805], ["F", "3d", 0.098, 0.6475, 0.8557], ["F", "3d", 0.1027, 0.0322, 0.8451], ["F", "3d", 0.102, 0.2357, 0.7028], ["F", "3d", 0.1627, 0.7744, 0.1011], ["F", "3d", 0.1918, 0.4302, 0.7735], ["F", "3d", 0.2347, 0.65, 0.6337], ["F", "3d", 0.2486, 0.0724, 0.6273], ["F", "3d", 0.3937, 0.1969, 0.9733], ["F", "3d", 0.419, 0.0993, 0.7255], ["F", "3d", 0.4716, 0.1016, 0.0482], ["F", "3d", 0.5614, 0.2758, 0.2304]], "relaxed_in": "r²SCAN", "starting_structure": "one from the Crystallography Open Database (Waskowska and Lis, Acta Crystallographica C (39,1983-), 1988), to which we added H by geometry, and in which we moved one misplaced Sb site"}, "values": {"electronic_permittivity": 2.52, "static_permittivity": 9.2, "refractive_index": 1.587, "birefringence": 0.01, "lowest_optical_vibration_at_Γ_in_cm⁻¹": 24, "highest_vibration_at_Γ_without_the_longitudinal_shift_in_cm⁻¹": 3483, "highest_vibration_at_Γ_with_the_longitudinal_shift_in_cm⁻¹": 3484}, "notes_on_the_results": {"notes": ["Electronic permittivity ε∞, with the ions held: 2.51 in the plane of a and b and 2.54 along c, with a mean of 2.52. Well below the gap and above the vibrations, the mean gives a refractive index of 1.587, and the birefringence is 0.010, with the higher index for a field along c.", "Born charges in e, as means over directions, with their range over an element's sites: N −0.67 to −0.57, H +0.39 to +0.59, Sb +3.47 to +3.64, S +3.57 to +3.58, O −1.68 to −1.55, F −1.23 to −1.01.", "Static permittivity, with the ions free and the cell held: 9.56 in the plane of a and b and 8.48 along c, with a mean of 9.20. Of the 6.68 that the ions add to the mean, 0.40 comes from the vibration at 84 cm⁻¹ (kinetic energy 41% O, 21% F, 12% Sb, 12% N and 10% S). The lowest vibration that adds 0.1 or more is at 32 cm⁻¹ (41% Sb, 21% O and 19% F), and adds 0.13. The polar vibrations' mean frequency, weighted by what each adds and taken over inverse squares, is 96 cm⁻¹. That leaves out those under 32 cm⁻¹, which together add only 0.05.", "Optical vibrations at Γ, without the longitudinal shift, run from 24 to 3483 cm⁻¹, and number 546. The lowest one's kinetic energy is 44% Sb, 27% F and 14% O, and the highest one's 92% H. With the field that a long polar wave brings, the highest frequency in any direction is 3484 cm⁻¹."]}, "run_times": {"this_calculation": ["Our DFT code, r²SCAN DFPT Γ-point phonons, permittivity and Born charges with their ground state (183 atoms, 9 k-points, further k-points of its own for the field's response): 68 min on 16 vCPUs (AMD EPYC)."]}}